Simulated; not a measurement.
{"formula": "ICl", "space_group": "P2_1/c", "property": "relaxed structure and ground state", "method": {"name": "LAK", "program": "VASP 6.6.1", "in_general": "The crystal is relaxed with density functional theory in VASP, a plane-wave PAW code, using LAK, a meta-GGA functional, with spin. DFT starts from a learned potential's guess (PET-MAD or PET-OMat) where that lies near the starting structure, and from the starting structure too where the guess goes far. A few collinear magnetic orders are tried wherever a moment survives, and the relaxation keeps the starting symmetry unless such an order lowers it. All this is at 0 K, for perfectly ordered crystals, without zero-point energy, spin–orbit coupling, a Hubbard U or long-range dispersion forces. VASP gives the energies, forces and stresses, and our own optimiser moves the atoms and the cell, with the stress corrected for the finite cutoff."}, "structure": {"cell": {"a": 12.015, "b": 4.46, "c": 11.91, "beta": 116.62}, "sites": [["I", "4e", 0.1863, 0.1277, 0.1048], ["I", "4e", 0.2945, 0.6194, 0.861], ["Cl", "4e", 0.0917, 0.1536, 0.3813], ["Cl", "4e", 0.468, 0.655, 0.3453]], "relaxed_in": "LAK", "starting_structure": "a measured one from the Crystallography Open Database", "before_relaxation": {"space_group": "P2_1/c", "cell": {"a": 12.357, "b": 4.38, "c": 11.9, "beta": 117.45}, "sites": [["I", "4e", 0.179, 0.134, 0.091], ["I", "4e", 0.297, 0.632, 0.861], ["Cl", "4e", 0.084, 0.152, 0.378], ["Cl", "4e", 0.462, 0.642, 0.342]]}}, "values": {"volume_Å3_per_atom": 35.66, "density_g_per_cm3": 3.78, "formation_energy_eV_per_atom": -0.247, "band_gap_eV": 2.05, "least_direct_gap_eV": 2.14, "magnetic_order": "none"}, "measured": ["Measured at an unlisted temperature: a = 12.357 Å, b = 4.380 Å, c = 11.900 Å and β = 117.45° (Wyckoff, Crystal Structures, volume 1, 1963; COD 9008992). The relaxed volume is 0.2% smaller. In the measured cell, the relaxed fractional coordinates put every atom within 0.15 Å of its measured place. One I atom's nearest Cl in the measured crystal lies at 2.44 Å, and in the relaxed one those two lie 2.57 Å apart. Either the calculation or the measurement may be at fault, since published coordinates are often much less sure than the cell."], "notes_on_the_results": {"notes": ["Relaxed ICl: space group P2_1/c, 16 atoms in the primitive cell, 35.66 Å³ per atom, 3.78 g/cm³", "Neighbours: I1 has 1 Cl at 2.57 Å and 1 I at 2.94 Å (Cl–I–I 180°). I2 has 2 Cl at 2.40 and 2.83 Å and 1 I at 2.94 Å. Cl1 has 2 I at 2.57 and 2.83 Å (105° apart). Cl2 has 1 I at 2.40 Å.", "The strongest bonds, judged by their lengths, form chains, and the shortest contact between those is Cl–Cl at 3.50 Å.", "DFT ends in this structure both from the starting structure and from a learned potential's guess.", "Formation energy: −0.247 eV per atom, from solid I₂ (space group Cmce) and Cl₂ molecules.", "Magnetism: no moments survive from a start with parallel spins.", "Band gap (LAK): 2.05 eV, indirect, from a point near k = (0.11, 0.01, 0.21) to a point near k = (0.56, 0, −0.4). At their nearest, the two edges' k-points lie 0.27 Å⁻¹ apart. The least direct gap is 2.14 eV, at a point near k = (0.27, 0.03, −0.52). Here k is in the reciprocal axes of the conventional cell."]}, "run_times": {"this_calculation": ["VASP, LAK single point, 2 runs (16 atoms, spin-polarised, light settings): 5.3 min (12 k-points) and 5.3 min (15 k-points) on 4 vCPUs (AMD EPYC).", "The learned potential PET-OMat, finite-difference Hessian to precondition DFT's relaxation, 3 runs (16 atoms): 11 s each on 4 vCPUs (AMD EPYC), summing to 33 s.", "VASP, LAK relaxation, 3 runs (16 atoms): from 3.9 min (8 k-points, 6 steps) to 9.3 min (12 k-points, 9 steps) on 16 vCPUs, summing to 20 min.", "VASP, LAK single point with band energies (16 atoms, 24 k-points, bands at 128 k-points): 8.1 min on 16 vCPUs (AMD EPYC).", "Together these used 8.2 vCPU-hours."]}}